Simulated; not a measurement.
{"formula": "CuHgSBr", "space_group": "Pmma", "property": "refractive index and optical absorption", "method": {"name": "r²SCAN+rVV10 by independent particles, moved to HSE06's gap, without excitons, local fields, phonons or spin–orbit coupling", "program": "dft", "known_error": "In our tests on 54 crystals with direct gaps over 1.2 eV, it missed the refractive index measured below the gap by 3% on average, while Abbe numbers were about a quarter too high, and absorption near the edge was often only half the measured."}, "notes": ["The onsets share the error of HSE06's gap. In our tests on 80 compounds of Cu or Ag, HSE06 missed the measured gap by 0.35 eV on average, and was usually too narrow.", "The remaining notes are on the crystal's structure and ground state.", "A measured crystal that otherwise matches it is reported with a distortion to a lower symmetry, which the calculated one lacks.", "r²SCAN binds monovalent Cu in halides too weakly against divalent Cu and the metal, by 0.3 to 0.5 eV for each Cu atom in our tests against measurement. So it makes the real CuCl, CuBr and CuI unstable, and halides with less Cu too stable.", "r²SCAN+rVV10 puts Cu's and Ag's filled d levels too high, so such a compound's gap is typically 0.6 to 1.1 eV too narrow, and can close."], "caution": "Some of these results are doubtful; see the notes after them.", "values": {"refractive_index_at_long_wavelengths": 2.46, "electronic_permittivity": 6.06, "refractive_index_at_589_nm": 2.76, "refractive_index_at_589_nm_by_polarisation": {"along a": 3.08, "along b": 2.49, "along c": 2.66}, "birefringence_at_long_wavelengths": 0.301, "birefringence_at_589_nm": 0.59, "abbe_number": null, "onset_of_direct_absorption_at_1_per_μm_eV": 2.12, "onset_above_band_gap_eV": 0.22, "onset_of_direct_absorption_at_10_per_μm_eV": 2.79, "direct_absorption_at_589_nm_per_μm": 0.72, "efficiency_of_an_ideal_solar_cell_0.5_μm_thick_by_direct_absorption_percent": 18.4}, "structure": {"cell": {"a": 10.061, "b": 4.048, "c": 9.225}, "sites": [["Cu", "4i", 0.075, 0, 0.293], ["Hg", "2b", 0, 0.5, 0], ["Hg", "2f", 0.25, 0.5, 0.7229], ["S", "4j", 0.0116, 0.5, 0.7408], ["Br", "2e", 0.25, 0, 0.0525], ["Br", "2e", 0.25, 0, 0.4748]], "relaxed_in": "r²SCAN+rVV10", "starting_structure": "a calculated one from the Materials Project"}, "ground_state": {"method": "r²SCAN+rVV10", "program": "dft", "energy_above_hull_meV_per_atom": 26, "magnetic_order": "none"}, "notes_on_the_results": {"notes": ["Every transition is moved up by 1.00 eV, which makes the least direct gap 1.98 eV, as in HSE06. The band gap in HSE06 is 1.90 eV, and without phonons nothing is absorbed between the two.", "The transition across r²SCAN+rVV10's least direct gap, at Γ, is weak: its Kane energy 2|p|²/m is 0.32 eV, as a mean over polarisations (0.00 along a, 0.96 along b and 0.00 along c). The first transition at that point whose mean Kane energy is 1 eV or more lies 2.07 eV higher.", "Some polarisation reaches 1 per μm at 2.01 eV, and at 2.56 eV all of them do, a spread of 0.56 eV. By axis, it is first reached at 2.12 eV along a, 2.01 eV along b and 2.56 eV along c.", "Up to 9 eV, the mean ε₂, smoothed by 0.1 eV, has peaks of 4.8 at 4.2 eV and 7.8 at 7.1 eV.", "Light of 589 nm lies above the direct gap, so the index there is the real part of a complex one, which we haven't tested and which can change fast with the wavelength. The mean index rises by 0.2082 from 656 to 486 nm, for an Abbe number of 8.5, which doesn't count, since the crystal absorbs at or near those wavelengths.", "Sunlight (AM1.5G) offers 16.9 mA/cm² above the band gap of 1.90 eV, of which a film 500 nm thick on a mirror, with no reflection at its front, absorbs 12.6 by direct transitions. With only the radiative loss of a perfect absorber with that gap, a film's efficiency would be 18.4%. That is as uncertain as the absorption near the edge.", "The shift exceeds the gap that it corrects, so the strength of the absorption near the edge is uncertain. If p, d or f levels of Hg form a band edge, spin–orbit coupling mixes them, which can brighten a weak or forbidden transition, though not one that parity forbids, and can shrink the spread between polarisations.", "The remaining notes are on the crystal's structure and ground state.", "Another structure of this formula, one from the Materials Project in space group Pbam, lies 9 meV per atom below the crystal."]}, "run_times": {"this_property": ["HSE06 single point with band energies (16 atoms, 63 k-points, bands at 4 k-points): 46 s on 16 vCPUs (AMD EPYC).", "r²SCAN+rVV10 single point with independent-particle optics (16 atoms, 84 k-points, 42-point k-mesh for the optics, 174 bands, k·p interpolation between the k-points): 85 s on 4 vCPUs (AMD EPYC).", "r²SCAN+rVV10 single point with independent-particle optics (16 atoms, 84 k-points, 1 k-point for the optics, 24 empty bands): 47 s on 4 vCPUs (AMD EPYC).", "Together these used 21 vCPU-minutes."]}}